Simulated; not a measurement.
{"formula": "Na3NpO4(OH)2·6H2O", "space_group": "C2/c", "property": "Mössbauer parameters", "of": {"nucleus": "237Np"}, "method": {"name": "r²SCAN+rVV10", "program": "dft", "known_error": "In our tests its isomer shifts missed 6 measured ones by 6 mm/s on average, of a range of 92."}, "notes": ["The parameters are for atoms at rest. They are calculated with harder PAW data than usual. Velocities are for the γ ray of 59.54 keV. The coupling is eQVzz, for the ground level's tabulated quadrupole moment Q of +3886 mb (Stone, IAEA, INDC(NDS)-0833, 2021).", "The isomer shift is against NpAl₂, from the density at the nucleus by a straight line that is fitted to the measured shifts of 6 sites. So few sites, of which only one is in a metal, make the known error itself unsure. The one of Np(VI) was missed by 16 mm/s when it was left out of the fit. We haven't compared this nucleus's calculated couplings with measured ones.", "Spin–orbit coupling is left out, which can move the gradients at and beside Np. In our tests it moved some heavy elements' by next to nothing, and Bi's in Bi₂Se₃ by over half.", "The remaining notes are on the crystal's structure and ground state.", "Where empty 5f levels set the gap, that in r²SCAN+rVV10 can be far narrower than a hybrid functional's, and we haven't tested it against measurement.", "With spin–orbit coupling a gap in r²SCAN+rVV10 is usually too narrow, so it needn't be nearer the real one than the gap without."], "structure": {"cell": {"a": 12.942, "b": 8.737, "c": 10.919, "beta": 118.07}, "sites": [["Na", "4e", 0, 0.5818, 0.25], ["Na", "8f", 0.1286, 0.1599, 0.3843], ["Np", "4c", 0.25, 0.25, 0], ["O", "8f", 0.0622, 0.0438, 0.1682], ["O", "8f", 0.0962, 0.3795, 0.0048], ["O", "8f", 0.1329, 0.391, 0.272], ["O", "8f", 0.1551, 0.233, 0.8036], ["O", "8f", 0.1562, 0.3267, 0.5623], ["O", "8f", 0.1936, 0.0597, 0.0246], ["H", "8f", 0.0233, 0.333, 0.9903], ["H", "8f", 0.0832, 0.0598, 0.7065], ["H", "8f", 0.0996, 0.0546, 0.1092], ["H", "8f", 0.1349, 0.3827, 0.1833], ["H", "8f", 0.1311, 0.4354, 0.5436], ["H", "8f", 0.1672, 0.3019, 0.6552], ["H", "8f", 0.2035, 0.4463, 0.3361]], "relaxed_in": "r²SCAN+rVV10", "starting_structure": "a calculated one from the Materials Project"}, "values": {"sites": {"Np": {"isomer_shift_mm_per_s": -80, "quadrupole_coupling_mm_per_s": -139.23, "Vzz_1e21_V_per_m2": -71.2, "asymmetry": 0.47, "Vzz_axis": "at 88° to its shortest bond (to O)"}}}, "ground_state": {"method": "r²SCAN+rVV10", "program": "dft", "energy_above_hull_meV_per_atom": 2, "magnetic_order": "none"}, "run_times": {"this_property": ["r²SCAN+rVV10 single point with electric field gradients (60 atoms, 75 k-points, 800 eV cutoff): 1.9 min on 16 vCPUs (AMD EPYC)."]}}